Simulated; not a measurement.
{"formula": "AgZn3InS5", "space_group": "P1", "property": "point defect", "of": {"defect": "Mg on In's site", "site": ["In", "1a", 0.4966, 0.7371, 0.1987]}, "method": {"name": "r²SCAN supercell at one k-point, searched from several starting structures in PBEsol, corrected for its size, and set against HSE06's band edges", "program": "VASP 6.6.1, with our DFT code for the band edges and the permittivity, and pydefect 0.10.1 for the correction", "known_error": "Twenty-four acceptors' levels were 0.26 eV from measured ones on average, and mostly too deep, and localised holes were up to 0.8 eV too deep; formation energies were 0.5 eV off for Schottky and Frenkel pairs, nearly all in halides, and a like calculation of neutral oxygen vacancies was 0.8 eV off."}, "notes": ["Charges from +1 to −1 were calculated, in a supercell of 80 atoms whose images lie 12.2 Å apart. There, at one mean-value k-point, away from Γ, VASP relaxed eleven defect structures with PBEsol, and then, with r²SCAN, the best at each charge that the defect held. A relaxation stops, often at its first step in the second functional, once it is predicted to gain under 4 meV more in the first or 8 meV in the second, and that gain is counted. One that runs out of steps may have up to 50 meV left. The size correction (after Kumagai and Oba) uses a static permittivity of 8.7 to 9.1 by axis. Of two sites it is on the one that is lowest at a charge of −1, by 0.10 eV in PBEsol. Its other charges were started only there, and on another site its levels may differ.", "The remaining notes are on the crystal's structure and ground state.", "r²SCAN puts Cu's and Ag's filled d levels too high, so such a compound's gap is typically 0.6 to 1.1 eV too narrow, and can close."], "caution": "Some of these results are doubtful; see the notes after them.", "values": {"host_band_gap_eV": 2.41, "stable_charges": [0, -1], "further_charges_may_be_stable": true, "transition_levels": [{"charges": "0/-1", "above_valence_band_eV": 0.34, "below_conduction_band_eV": 2.07}], "formation_energy_with_fermi_level_at_valence_band_top_eV": {"+1": 1.07, "0": 0.98, "-1": 1.32}, "formation_energy_with_fermi_level_in_mid_gap_eV": 0.12, "growth_for_these_energies": {"favours_the_defect": "most", "chemical_potentials_from_elements_at_0_K_eV": {"Mg": -3.32, "In": -2.06}, "in_equilibrium_with": ["the phases into which the crystal would decompose, in its place", "solid AgInS₂ from the Materials Project", "solid AgS₂ (structure by analogy)", "solid Ag₂S from the Materials Project", "solid MgS from the Materials Project"]}, "unpaired_electrons": {"0": 1, "-1": 0}}, "structure": {"cell": {"a": 6.433, "b": 6.788, "c": 10.397, "alpha": 70.84, "beta": 89.95, "gamma": 89.91}, "sites": [["Ag", "1a", 0, 0, 0], ["Ag", "1a", 0.498, 0.5224, 0.6046], ["Zn", "1a", 0.0013, 0.1942, 0.5921], ["Zn", "1a", 0.4951, 0.9396, 0.7926], ["Zn", "1a", 0.4966, 0.3366, 0.0077], ["Zn", "1a", 0.496, 0.1272, 0.4069], ["Zn", "1a", 0.9893, 0.3921, 0.2111], ["Zn", "1a", 0.9945, 0.8012, 0.4052], ["In", "1a", 0.4966, 0.7371, 0.1987], ["In", "1a", 0.9962, 0.603, 0.803], ["S", "1a", 0.3585, 0.8151, 0.3969], ["S", "1a", 0.3602, 0.1768, 0.5982], ["S", "1a", 0.3605, 0.3867, 0.2072], ["S", "1a", 0.3802, 0.6019, 0.8181], ["S", "1a", 0.3932, 0.0177, 0.9891], ["S", "1a", 0.8579, 0.9498, 0.785], ["S", "1a", 0.8591, 0.3456, 0.0143], ["S", "1a", 0.8622, 0.1266, 0.4004], ["S", "1a", 0.8807, 0.7168, 0.2165], ["S", "1a", 0.8926, 0.5239, 0.596]], "relaxed_in": "r²SCAN", "starting_structure": "a calculated one from the Materials Project"}, "ground_state": {"method": "r²SCAN", "program": "our DFT code", "energy_above_hull_meV_per_atom": 15, "magnetic_order": "none"}, "notes_on_the_results": {"notes": ["Aligned by the mean electrostatic potential, HSE06's valence-band top lies 0.48 eV below r²SCAN's, and its conduction-band bottom 0.19 eV above r²SCAN's, whose gap is 1.74 eV with the supercell's settings. Unless it is said below, a deep level stays put while those edges move, so its depth changes by that edge's shift.", "At the level (0/−1) the hole is localised on and around one Ag (one with 4 S neighbours). Its energy is taken from the orbital that it empties, in the distorted cell with that orbital filled, since r²SCAN would spread it out, and moves with the valence-band top from r²SCAN to HSE06. In our tests holes that spread this far over their neighbours came out 0.2 to 0.3 eV too deep in a cell of the usual size. So this acceptor may really be shallow. It isn't known whether the defect can turn positive, since no starting structure put a second hole into the first one's distortion.", "At a charge of −1, it has 4 S at 2.40 to 2.47 Å, where In had 4 S at 2.45 to 2.51 Å. At a charge of 0 the defect has the localised hole. 35% of its orbital is on one Ag, with 30% in all on two S nearby. The Ag's 4 bonds to S, of 2.54 to 2.59 Å, change by between −0.07 and +0.01 Å.", "At a charge of +1 it or the atoms near it can rearrange, but the best such structure that was found misses being stable by 0.08 eV where it comes nearest: it has 4 S at 2.34 to 2.48 Å, where In had 4 S at 2.45 to 2.51 Å, and lies 0.5 Å off the site, and one S atom has moved 1.2 Å off its site, and two S have formed a bond of 2.14 Å.", "These energies put the crystal 15 meV per atom above its competing phases of other formulas, which is within the functional's error, so it is taken as level with them, which narrows the chemical potentials' range or fixes them.", "The following capture's numbers are only for information, and aren't settled, since the carrier is loosely trapped, and in GaN such a one's emission came out 0.8 eV too low. At a charge of 0 the defect can capture an electron from the conduction-band bottom, which frees 2.07 eV. The atoms then move, by 1.6 amu^½ Å in mass-weighted distance, and give 0.18 eV to phonons, so the emission peaks at 1.89 eV. Of that relaxation, 0.08 eV is the correction for the cell's size, mostly for the ions' polarisation beyond it. The motion and its forces are only those within the cell. By the forces that set off that motion, the phonons' mean energy is 33 meV, and so the Huang–Rhys factor is 5.6. That makes the band 0.18 eV wide at half its height in the cold, and 0.24 eV at 300 K. The two states' parabolas cross 4.8 eV up, which is the classical barrier to capture without light. Any error in HSE06's gap passes into these energies.", "With the Fermi level less than 1.09 eV below the conduction-band bottom its energy is below zero, so it would form until it had pushed the Fermi level back.", "Only the nearest neighbours are listed, so longer bonds may be left out. HSE06 often makes so wide a gap too narrow, by a few tenths of an eV or, in the widest, by over 2 eV, so levels may lie further from one edge or both than is given, and one just inside the true gap may be missed. The edges' error also passes into the formation energies of charged states, and of those with a shallow or localised carrier."]}, "run_times": {"this_property": ["Our DFT code, r²SCAN single point (20 atoms, 24 k-points): 15 s on 4 vCPUs (AMD EPYC).", "Our DFT code, HSE06 single point (20 atoms, 24 k-points): 79 s on 32 vCPUs (AMD EPYC).", "Our DFT code, r²SCAN single point with band energies (20 atoms, 54 k-points, bands at 4 k-points): 31 s on 4 vCPUs (AMD EPYC).", "Our DFT code, r²SCAN DFPT Γ-point phonons, permittivity and Born charges with their ground state (20 atoms, 36 k-points, further k-points of its own for the field's response): 11 s on one H100 GPU.", "pydefect, finite-size charge corrections, 15 runs: 2 to 3 s each on 4 vCPUs (AMD EPYC), summing to 33 s.", "Its runs, timed or not, include those on the perfect crystal, and any on an element, but not those behind its hull of competing phases."]}}